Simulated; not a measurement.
{"material": "amorphous Ta₅₄Zr₃₉La₇ oxide", "family": "optical oxide films and glasses", "design": {"base": "Ta", "second": "La", "second_percent": 7, "third": "Zr", "third_percent": 39, "fourth": null, "fourth_percent": 0}, "nominal_atomic_percent": {"La": 2.16, "O": 69.09, "Ta": 16.69, "Zr": 12.06}, "method": "One cell of this glass, which learned potentials quenched from the melt and DFT then relaxed. One cell's values scatter about the glass's. Springs kept the hot anions from pairing. So fast a quench leaves more disorder than a real glass has, and the composition may really crystallise or unmix. VASP then calculated the cells in r²SCAN+rVV10 at one k-point, without spin. A cell counts as relaxed if no force is over 0.15 eV/Å. A learned potential proposes how the ions follow a strain or a field, and directions in which it slides are pinned. That can leave one cell's modulus a fifth too high. The moduli are Voigt's averages, an upper bound. Neighbours are counted within 1.32 times the cation's usual distance to its three nearest anions, and their means are over the cations. The mean bond length averages each kind of bond's median. The formation energy is from the elements' crystals and molecules, whose runs had their own cutoff and k-meshes, with no correction. The electrons' responses are plain r²SCAN's. The spectrum is of independent electrons on a finer mesh, with the empty bands raised by HSE06's shift. Tauc's line is fitted where α is 30,000 to 200,000 per cm, and no gap is given where it ends well below the cells' lowest transitions. The index is at 633 nm, from ε∞ in a finite field, with that spectrum's dispersion.", "check_against_measurements": {"summary": "Against measurements on dense films and bulk glasses of oxides and oxynitrides, this method's mean error, and its root-mean-square error in a change, were: density 1% low and 5% (45 cases); Young's modulus 18% low and 21% (29 cases); index 1% high and 3% (34 cases); dielectric constant κ 3% low and 37% (76 cases); Tauc gap 13% low and 23% (31 cases, and 1 with no value). Over amorphous materials of all sorts, they were 1% high and 2% for 50 bond lengths, and 1% high and 13% for 53 coordination numbers. No formation energy or thermal conductivity was compared.", "properties": {"density": {"bar": "met", "least_change_taken_as_resolved": "12%"}, "Young's modulus": {"bar": "missed, with an error in a change of 21% (23% among films), against a bar of 11% and 64% for predicting no change", "least_change_taken_as_resolved": "26%"}, "refractive index": {"bar": "missed, with an error in a change of 4.1% among films, against a bar of 3.5% and 19% for predicting no change", "least_change_taken_as_resolved": "7%"}, "dielectric constant κ": {"bar": "missed, with an error in a change of 37% (45% among films), against a bar of 15% and 90% for predicting no change", "least_change_taken_as_resolved": "57%"}, "Tauc gap": {"bar": "missed, with an error in a change of 23%, against a bar of 9% and 39% for predicting no change", "least_change_taken_as_resolved": "26%"}, "mean bond length": {"bar": "missed, with an error in a change of 2.7% among films, against a bar of 2% and 22% for predicting no change", "least_change_taken_as_resolved": "4%"}, "mean coordination number": {"bar": "missed, with an error in a change of 13% (15% among films), against a bar of 10% and 69% for predicting no change", "least_change_taken_as_resolved": "17%"}}}, "known_limit": "In the comparison with measurements, five of nine films with much La or Zr had a calculated κ of 1.6 to 1.8 times the measured one, though two of LaLuO₃ had a third too little. So a rise in κ that comes from adding either may not be real.", "atoms_in_the_cell": {"La": 3, "O": 71, "Ta": 17, "Zr": 12}, "density_g_per_cm3": 6.761, "youngs_modulus_gpa": 97.418, "mean_coordination": 5.969, "mean_bond_length_angstrom": 2.094, "formation_energy_ev_per_atom": -3.286, "bulk_modulus_gpa": 86.066, "shear_modulus_gpa": 37.144, "failures": [], "structure_from_the_learned_potential": {"cubic_cell_side_angstrom": 11.243, "positions_angstrom": {"La": [[6.391, 1.82, 10.658], [5.826, 9.188, 6.163], [4.983, 5.421, 8.279]], "O": [[7.073, 4.557, 6.723], [2.551, 0.457, 4.962], [6.597, 4.395, 3.697], [7.8, 11.212, 10.224], [0.674, 6.213, 9.033], [4.174, 3.51, 6.659], [1.176, 3.253, 7.645], [4.529, 9.885, 8.492], [9.011, 4.218, 2.199], [0.003, 5.419, 6.62], [5.749, 0.234, 2.752], [10.207, 10.484, 10.867], [2.206, 2.199, 11.043], [9.759, 8.259, 3.782], [1.264, 9.774, 3.755], [10.038, 10.599, 5.056], [0.318, 8.075, 10.773], [7.706, 1.963, 3.463], [7.486, 7.307, 6.119], [7.274, 6.742, 3.33], [2.64, 9.005, 10.799], [8.026, 9.28, 1.758], [10.444, 3.251, 4.233], [0.268, 1.59, 6.018], [8.101, 9.376, 7.48], [10.116, 0.415, 8.167], [5.077, 0.369, 5.961], [9.043, 5.536, 4.886], [3.654, 4.713, 1.298], [3.595, 4.592, 3.622], [2.633, 6.009, 6.843], [4.822, 2.291, 1.038], [5.078, 3.505, 9.635], [2.253, 3.033, 5.258], [6.237, 8.822, 10.812], [10.4, 8.072, 7.329], [8.615, 6.603, 0.687], [5.028, 5.808, 5.612], [10.519, 4.675, 10.587], [10.771, 1.846, 0.799], [0.788, 10.535, 6.704], [1.292, 10.999, 9.238], [11.073, 2.297, 9.394], [0.356, 1.249, 3.198], [6.621, 7.058, 8.566], [2.93, 1.315, 2.447], [4.951, 2.263, 4.291], [9.438, 0.08, 2.625], [1.958, 6.383, 0.644], [2.803, 6.969, 3.257], [7.341, 10.416, 4.56], [4.603, 11.017, 11.118], [1.898, 8.289, 8.324], [3.586, 9.772, 2.202], [0.891, 7.648, 5.336], [3.293, 9.119, 6.026], [2.909, 5.196, 9.706], [5.084, 8.705, 4.231], [4.093, 7.362, 9.778], [6.321, 4.619, 1.102], [1.34, 3.63, 2.04], [0.181, 6.15, 2.479], [8.335, 1.97, 0.656], [9.273, 5.865, 8.63], [1.36, 11.051, 0.912], [9.955, 3.395, 6.983], [8.188, 2.479, 9.151], [2.722, 1.04, 7.512], [7.471, 1.466, 6.097], [8.925, 8.165, 9.716], [1.295, 5.103, 4.512]], "Ta": [[8.754, 9.824, 3.388], [2.165, 7.003, 10.181], [7.176, 5.699, 5.024], [2.008, 5.453, 2.445], [7.726, 5.495, 1.949], [0.687, 1.336, 7.909], [4.549, 9.226, 10.217], [4.226, 0.167, 1.739], [0.34, 3.593, 5.596], [3.368, 4.844, 5.505], [0.92, 7.081, 7.093], [3.668, 1.687, 5.84], [1.333, 1.842, 1.469], [0.663, 0.013, 4.592], [6.513, 1.019, 4.477], [0.83, 10.007, 10.783], [8.292, 7.429, 7.945]], "Zr": [[8.145, 9.478, 11.031], [5.061, 3.689, 2.535], [3.517, 3.668, 10.871], [3.167, 8.76, 3.939], [10.069, 6.57, 10.558], [10.721, 6.566, 4.256], [9.915, 10.068, 6.975], [10.919, 4.329, 8.662], [9.497, 2.217, 2.467], [2.619, 10.089, 7.526], [9.541, 1.269, 10.405], [8.085, 2.932, 7.23]]}}, "structure_relaxed_by_dft": {"cubic_cell_side_angstrom": 11.202, "positions_angstrom": {"La": [[6.368, 1.781, 10.551], [5.811, 9.129, 6.216], [4.933, 5.409, 8.192]], "O": [[7.037, 4.605, 6.692], [2.547, 0.444, 4.983], [6.569, 4.411, 3.638], [7.794, 11.149, 10.162], [0.651, 6.202, 9.003], [4.14, 3.547, 6.61], [1.167, 3.251, 7.609], [4.527, 9.842, 8.456], [8.983, 4.235, 2.169], [11.196, 5.398, 6.608], [5.7, 0.222, 2.788], [10.192, 10.43, 10.868], [2.193, 2.17, 11.005], [9.737, 8.224, 3.687], [1.275, 9.724, 3.73], [10.004, 10.539, 5.037], [0.337, 8.036, 10.758], [7.649, 1.974, 3.464], [7.52, 7.327, 6.057], [7.203, 6.77, 3.297], [2.66, 8.964, 10.772], [7.903, 9.271, 1.768], [10.376, 3.239, 4.208], [0.256, 1.578, 6.007], [8.052, 9.358, 7.498], [10.088, 0.419, 8.165], [5.067, 0.37, 5.982], [8.992, 5.52, 4.823], [3.662, 4.661, 1.254], [3.569, 4.492, 3.57], [2.627, 6.037, 6.803], [4.821, 2.242, 0.989], [5.058, 3.464, 9.524], [2.236, 3.029, 5.242], [6.251, 8.724, 10.758], [10.333, 8.034, 7.297], [8.554, 6.63, 0.693], [4.997, 5.833, 5.554], [10.507, 4.647, 10.591], [10.724, 1.824, 0.809], [0.783, 10.495, 6.69], [1.301, 10.953, 9.218], [11.059, 2.292, 9.385], [0.371, 1.237, 3.203], [6.548, 7.083, 8.45], [2.955, 1.358, 2.468], [4.942, 2.26, 4.311], [9.402, 0.076, 2.606], [2.041, 6.4, 0.658], [2.851, 6.863, 3.348], [7.327, 10.38, 4.594], [4.629, 10.949, 11.072], [1.863, 8.273, 8.315], [3.575, 9.716, 2.199], [0.847, 7.623, 5.298], [3.264, 9.041, 6.034], [2.864, 5.159, 9.655], [5.085, 8.693, 4.244], [4.08, 7.316, 9.693], [6.29, 4.594, 1.055], [1.319, 3.632, 2.039], [0.207, 6.136, 2.412], [8.272, 1.957, 0.655], [9.211, 5.803, 8.624], [1.413, 11.015, 0.942], [9.908, 3.377, 6.96], [8.203, 2.511, 9.143], [2.72, 1.055, 7.514], [7.445, 1.489, 6.115], [8.912, 8.117, 9.668], [1.282, 5.081, 4.499]], "Ta": [[8.702, 9.784, 3.372], [2.163, 6.985, 10.119], [7.116, 5.728, 4.984], [2.03, 5.429, 2.39], [7.663, 5.488, 1.938], [0.696, 1.332, 7.898], [4.565, 9.161, 10.183], [4.206, 0.163, 1.729], [0.32, 3.584, 5.577], [3.313, 4.864, 5.426], [0.902, 7.059, 7.058], [3.661, 1.707, 5.825], [1.328, 1.831, 1.488], [0.659, 11.191, 4.591], [6.486, 0.997, 4.503], [0.854, 9.961, 10.773], [8.275, 7.387, 7.915]], "Zr": [[8.134, 9.423, 11.005], [5.054, 3.63, 2.493], [3.507, 3.626, 10.775], [3.173, 8.701, 3.948], [10.044, 6.537, 10.563], [10.671, 6.53, 4.185], [9.85, 10.04, 6.966], [10.865, 4.303, 8.654], [9.43, 2.232, 2.465], [2.618, 10.065, 7.513], [9.512, 1.265, 10.381], [8.037, 2.971, 7.224]]}}, "run_times": ["melt and quench on the learned potential PET-MAD-S 1.6 (with VASP's single points, to correct its pressure), 6 runs (97 to 104 atoms): 3,620 to 7,346 s each on 4 vCPUs (AMD EPYC, Intel Xeon).", "r²SCAN+rVV10 relaxation in VASP, 6 runs (97 to 104 atoms): 539 to 1,225 s each on 16 vCPUs (AMD EPYC, Intel Xeon).", "r²SCAN response to a field in VASP, 4 runs (97 to 104 atoms): 3,017 to 4,122 s each on 16 vCPUs (AMD EPYC).", "r²SCAN+rVV10 force constants in VASP, 4 runs (97 to 104 atoms): 745 to 886 s each on 16 vCPUs (AMD EPYC).", "r²SCAN+rVV10 elastic constants in VASP, 6 runs (97 to 104 atoms): 833 to 2,608 s each on 16 vCPUs (AMD EPYC, Intel Xeon).", "HSE06 levels in VASP, 4 runs (97 to 104 atoms): 352 to 576 s each on 16 vCPUs (AMD EPYC, Intel Xeon).", "r²SCAN optical spectrum in VASP, 4 runs (97 to 104 atoms): 908 to 1,410 s each on 16 vCPUs (AMD EPYC).", "r²SCAN response to a field in VASP (again, by damped steps, as the Born charges had missed their sum rule) (97 atoms): 2,423 s on 16 vCPUs (Intel Xeon)."]}